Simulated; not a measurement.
{"formula": "WFeIr2", "space_group": "I4/mmm", "property": "magnetic moments under pressure", "method": {"name": "r²SCAN, from cells of slightly less and more volume with the shape and atoms relaxed, at 0 K", "program": "dft", "known_error": "In our tests of r²SCAN on three strongly magnetic metals, the net moment's fall with pressure was within 12% of the measured one in two of them, but three times too small in YFe₂, and in 29 crystals whose d ln m/d ln V was 1 or more, another meta-GGA found no magnetic order in half, and typically differed by a factor of two in the rest."}, "notes": ["The values leave out spin–orbit coupling.", "The remaining notes are on the crystal's structure and ground state.", "r²SCAN puts the magnetic metals Cr, Fe and Co too low in energy beside many of their compounds, so one that has been made can seem unstable, most of all where that element is among its competing phases.", "r²SCAN can give a metal moments that are too large, or that the real one lacks, and can choose the wrong order."], "structure": {"cell": {"a": 3.879, "c": 7.476}, "sites": [["W", "2a", 0, 0, 0], ["Fe", "2b", 0, 0, 0.5], ["Ir", "4d", 0, 0.5, 0.25]], "relaxed_in": "r²SCAN", "starting_structure": "a calculated one from the Alexandria database"}, "values": {"log_moment_slope_with_log_volume": 1.06, "hydrostatic_bulk_modulus_GPa": 307}, "ground_state": {"method": "r²SCAN", "program": "dft", "energy_above_hull_meV_per_atom": 36, "magnetic_order": "ferromagnetic"}, "notes_on_the_results": {"notes": ["With 2% less and more volume (steps of 0.02 in ln V), and the shape and atoms relaxed, in the same magnetic order, the pressure changes by +6.43 and −5.86 GPa, which is a bulk modulus of 307 GPa. Each 1% of volume changes a by 0.37% and c by 0.27%.", "The integral of the spin density's size, which is 0.90 μB per atom, changes by −2.14% when squeezed and by +2.10% when stretched, so d ln m/d ln V is 1.06. The net moment changes by −0.044 and +0.042 μB per formula unit."]}, "run_times": {"this_property": ["r²SCAN relaxation in a fixed cell, 5 runs (4 atoms, 3,888 k-points, spin-polarised, 1 step): 9 to 13 s each on 16 vCPUs (Intel Xeon), summing to 56 s."]}}